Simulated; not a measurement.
{"formula": "Sr2BiGaS5", "space_group": "Cmc2_1", "property": "electric field gradients and quadrupole couplings", "method": {"name": "r²SCAN+rVV10", "program": "dft", "known_error": "In our tests on 74 crystals, 83 quadrupole couplings of various elements lay typically 10% from the measured ones, and within 25% four times in five, though small ones can be far off."}, "notes": ["The gradients are for atoms at rest. Vzz is the tensor's principal value of largest size. A coupling is the size of eQVzz/h, for the isotope's tabulated quadrupole moment Q (Stone, IAEA, INDC(NDS)-0833, 2021, and for Bi arXiv:2503.19488). A site's number counts its element's sites in the structure's order. The gradients are calculated with harder PAW data than usual, which can change the gradients at elements other than Bi by about a tenth.", "Spin–orbit coupling is left out, which can move the gradients at and beside Bi. In our tests it moved some heavy elements' by next to nothing, and Bi's in Bi₂Se₃ by over half."], "caution": "Some of these results are doubtful; see the notes after them.", "structure": {"cell": {"a": 3.958, "b": 17.678, "c": 12.447}, "sites": [["Sr", "4a", 0, 0.1125, 0], ["Sr", "4a", 0, 0.1258, 0.3531], ["Bi", "4a", 0, 0.2044, 0.6498], ["Ga", "4a", 0, 0.4492, 0.2617], ["S", "4a", 0, 0.0275, 0.6642], ["S", "4a", 0, 0.2875, 0.9975], ["S", "4a", 0, 0.3242, 0.3153], ["S", "4a", 0, 0.3506, 0.6747], ["S", "4a", 0, 0.4922, 0.9203]], "relaxed_in": "r²SCAN+rVV10", "starting_structure": "a calculated one from the Alexandria database"}, "values": {"sites": {"Sr1": {"Vzz_1e21_V_per_m2": -2.63, "asymmetry": 0.26, "isotope": "87Sr", "quadrupole_coupling_size_MHz": 19.4, "highest_NQR_line_MHz": 3.21}, "Sr2": {"Vzz_1e21_V_per_m2": -3.52, "asymmetry": 0.96, "isotope": "87Sr", "quadrupole_coupling_size_MHz": 25.9, "highest_NQR_line_MHz": 3.98}, "Bi": {"Vzz_1e21_V_per_m2": -19.6, "asymmetry": 0.19, "Vzz_axis": "towards a neighbouring S", "isotope": "209Bi", "quadrupole_coupling_size_MHz": 200, "highest_NQR_line_MHz": 33.2}, "Ga": {"Vzz_1e21_V_per_m2": -4.27, "asymmetry": 0.29, "isotope": "69Ga", "quadrupole_coupling_size_MHz": 17.6, "highest_NQR_line_MHz": 8.94}, "S1": {"Vzz_1e21_V_per_m2": 10.8, "asymmetry": 0.48, "isotope": "33S", "quadrupole_coupling_size_MHz": 18.1, "highest_NQR_line_MHz": 9.37}, "S2": {"Vzz_1e21_V_per_m2": -7.92, "asymmetry": 0.16, "isotope": "33S", "quadrupole_coupling_size_MHz": 13.3, "highest_NQR_line_MHz": 6.67}, "S3": {"Vzz_1e21_V_per_m2": 4.45, "asymmetry": 0.62, "isotope": "33S", "quadrupole_coupling_size_MHz": 7.46, "highest_NQR_line_MHz": 3.96}, "S4": {"Vzz_1e21_V_per_m2": 9.33, "asymmetry": 0.25, "isotope": "33S", "quadrupole_coupling_size_MHz": 15.7, "highest_NQR_line_MHz": 7.91}, "S5": {"Vzz_1e21_V_per_m2": 9.08, "asymmetry": 0.15, "isotope": "33S", "quadrupole_coupling_size_MHz": 15.2, "highest_NQR_line_MHz": 7.64}}}, "ground_state": {"method": "r²SCAN+rVV10", "program": "dft", "energy_above_hull_meV_per_atom": 4, "magnetic_order": "none"}, "notes_on_the_results": {"notes": ["By Löwdin's projections, Bi's p orbital along the axis of Vzz holds 0.73 electrons, and the two across it 0.70 each on average. These counts move charge from anions to cations, so they compare only between sites with like neighbours, and to about 0.03 electron. In our tests an imbalance of under 0.2 electron followed the gradient poorly.", "Where the asymmetry is near 1, Vzz's sign and axis say little.", "The remaining notes are on the crystal's structure and ground state.", "Spin–orbit coupling narrows the gap in r²SCAN+rVV10 little, if at all. In our tests on such compounds of Pb, Bi or Po, that gap was typically 20 to 30% narrower than HSE06's, which may itself be too wide."]}, "run_times": {"this_property": ["r²SCAN+rVV10 single point with electric field gradients (18 atoms, 120 k-points, 800 eV cutoff): 70 s on 16 vCPUs (AMD EPYC).", "r²SCAN+rVV10 single point (18 atoms, 120 k-points): 22 s on 16 vCPUs (AMD EPYC).", "Together these used 25 vCPU-minutes."]}}